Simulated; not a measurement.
{"formula": "Hf3CuAl3Ge2", "space_group": "P-62m", "property": "electric field gradients and quadrupole couplings", "method": {"name": "r²SCAN", "program": "dft", "known_error": "In our tests on 74 crystals, 83 quadrupole couplings of various elements lay typically 10% from the measured ones, and within 25% four times in five, though small ones can be far off."}, "notes": ["The gradients are for atoms at rest. Vzz is the tensor's principal value of largest size. A coupling is the size of eQVzz/h, for the isotope's tabulated quadrupole moment Q (Stone, IAEA, INDC(NDS)-0833, 2021).", "Spin–orbit coupling is left out, which can move the gradients at and beside Hf. In our tests it moved some heavy elements' by next to nothing, and Bi's in Bi₂Se₃ by over half."], "caution": "Some of these results are doubtful; see the notes after them.", "structure": {"cell": {"a": 6.756, "c": 3.776}, "sites": [["Hf", "3f", 0.3912, 0, 0], ["Cu", "1a", 0, 0, 0], ["Al", "3g", 0.7578, 0, 0.5], ["Ge", "2d", "1/3", "2/3", 0.5]], "relaxed_in": "r²SCAN", "starting_structure": "a calculated one from the Alexandria database"}, "values": {"sites": {"Hf": {"Vzz_1e21_V_per_m2": 4.55, "asymmetry": 0.19, "isotope": "177Hf", "quadrupole_coupling_size_MHz": 371, "highest_NQR_line_MHz": 79.1}, "Cu": {"Vzz_1e21_V_per_m2": -2.02, "asymmetry": 0.0, "Vzz_axis": "along c", "isotope": "63Cu", "quadrupole_coupling_size_MHz": 10.8, "highest_NQR_line_MHz": 5.38}, "Al": {"Vzz_1e21_V_per_m2": -1.23, "asymmetry": 0.92, "isotope": "27Al", "quadrupole_coupling_size_MHz": 4.35, "highest_NQR_line_MHz": 1.17}, "Ge": {"Vzz_1e21_V_per_m2": -5.05, "asymmetry": 0.0, "isotope": "73Ge", "quadrupole_coupling_size_MHz": 23.9, "highest_NQR_line_MHz": 3.99}}}, "ground_state": {"method": "r²SCAN", "program": "dft", "energy_above_hull_meV_per_atom": 28, "magnetic_order": "none"}, "notes_on_the_results": {"notes": ["By Löwdin's projections, Cu's d orbitals hold 9.65 electrons, and dxy + dx²−y² − (dxz + dyz)/2 − dz² is −0.02, with z along the axis of Vzz. These counts move charge from anions to cations, so they compare only between sites with like neighbours, and to about 0.03 electron. A positive imbalance makes Vzz more positive, but uneven p orbitals, which aren't counted, often outweigh it.", "At Hf, Al and Ge, a coarser mesh of k-points may change the gradient by up to a quarter, or by 0.04 × 10²¹ V/m² where it is small.", "Where the asymmetry is near 1, Vzz's sign and axis say little."]}, "run_times": {"this_property": ["r²SCAN single point with electric field gradients (9 atoms, 3,168 k-points): 24 s on 16 vCPUs (Intel Xeon).", "r²SCAN single point with electric field gradients (9 atoms, 1,700 k-points): 50 s on 4 vCPUs (AMD EPYC).", "r²SCAN single point (9 atoms, 832 k-points): 42 s on 4 vCPUs (AMD EPYC).", "Together these used 13 vCPU-minutes."]}}